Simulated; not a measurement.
{"formula": "La2ZnO4", "space_group": "C2/m", "property": "surface energy and band edges", "of": {"face": "(1 1 1)", "termination": "Zn, with O at 0.13 Å beneath it as cut"}, "method": {"name": "r²SCAN on a slab, with HSE06 for the band edges that are marked so", "program": "dft", "known_error": "In our tests on ten faces, ionisation energies were on average 0.4 eV off in HSE06 and 0.8 in r²SCAN, and up to 1.1 and 1.7 too low (MgO), and seven faces' affinities 0.3 and 0.4 eV off on average, and up to 0.9 and 1.2; the surface energy is untested."}, "notes": ["The band edges are the crystal's own, and leave out the face's states in the gap.", "The cut breaks 10.9 La–O (2.38 to 2.66 Å) and 2.7 Zn–O (2.41 Å) bonds per nm², for the two new faces together.", "The slab is bare and stoichiometric. A learned potential (PET-OMat) chose its cut and starting positions, from which r²SCAN relaxed it, with its middle held. A reconstruction may have been missed.", "The remaining notes are on the crystal's structure and ground state.", "The gap in r²SCAN is typically 20 to 30% too narrow, by our tests."], "caution": "The crystal's structure or ground state is in some doubt; see the notes after the results.", "values": {"surface_energy_J_per_m2": 0.55, "ionisation_energy_eV": 5.23, "electron_affinity_eV": 1.67, "ionisation_energy_hse06_eV": 5.87, "electron_affinity_hse06_eV": 1.24, "gap_at_face_eV": 3.43, "filled_surface_states_above_valence_top_eV": 0.13, "tensile_surface_stress_averaged_over_directions_N_per_m": 1.4, "outer_atoms_move_out_from_slab_middle_A": {"Zn": -0.37}}, "structure": {"cell": {"a": 13.957, "b": 3.816, "c": 10.078, "beta": 118.47}, "sites": [["La", "4i", 0.1161, 0, 0.4512], ["La", "4i", 0.3482, 0, 0.1868], ["Zn", "4i", 0.341, 0, 0.7846], ["O", "4i", 0.0756, 0, 0.6561], ["O", "4i", 0.2588, 0, 0.3637], ["O", "4i", 0.2907, 0, 0.9221], ["O", "4i", 0.4447, 0, 0.7211]], "relaxed_in": "r²SCAN", "starting_structure": "a guess, made by putting other elements into another crystal's structure, and relaxing or resizing it with learned potentials", "slab": {"atoms": 84, "thickness_A": 19.3, "surface_cell": {"a": 7.23, "b": 10.78, "gamma": 70.3}}}, "ground_state": {"method": "r²SCAN", "program": "dft", "energy_above_hull_meV_per_atom": 47, "magnetic_order": "none"}, "notes_on_the_results": {"notes": ["The remaining notes are on the crystal's structure and ground state.", "Another structure of this formula, one from the Materials Project in space group Pnma, lies 10 meV per atom below the crystal."]}, "run_times": {"this_property": ["The learned potential PET-OMat, first guess at the structure, which DFT may not use (14 atoms): 9 s on 4 vCPUs (AMD EPYC).", "The learned potential PET-OMat, screening and relaxations of candidate slabs, 3 runs (at most 128 atoms): from 63 s (1 face) to 6.2 min (16 faces) on 16 vCPUs, summing to 8.5 min.", "r²SCAN relaxation in a fixed cell, 6 runs (cell with vacuum): from 16 s (28 atoms, 15 k-points, 6 steps) to 1.8 min (126 atoms, 4 k-points, 8 steps) on 16 vCPUs (AMD EPYC), summing to 5.2 min.", "r²SCAN single point, 7 runs (cell with vacuum): from 18 s (56 atoms, 4 k-points) to 55 s (126 atoms, 4 k-points) on 16 vCPUs (AMD EPYC), summing to 3.5 min.", "r²SCAN single point, 5 runs: from 8 s (14 atoms, 48 k-points) to 31 s (28 atoms, 18 k-points, cell with vacuum) on 4 vCPUs (AMD EPYC), summing to 84 s.", "r²SCAN single point with band energies, 3 runs (cell with vacuum): from 42 s (42 atoms, 18 k-points, bands at 32 k-points) to 2.2 min (126 atoms, 4 k-points, bands at 14 k-points) on 16 vCPUs (AMD EPYC), summing to 3.7 min.", "r²SCAN single point with band energies, 2 runs (14 atoms, bands at 1 k-point): 10 s (24 k-points) and 11 s (36 k-points) on 4 vCPUs (AMD EPYC).", "HSE06 single point with band energies (14 atoms, 24 k-points, bands at 1 k-point): 17 s on 16 vCPUs (AMD EPYC).", "HSE06 single point, 3 runs (cell with vacuum): from 39 s (28 atoms, 8 k-points) to 1.9 min (56 atoms, 4 k-points) on 16 vCPUs (AMD EPYC), summing to 4.3 min.", "Together these used 6.9 vCPU-hours.", "These runs were for 3 cuts of its faces together."]}}